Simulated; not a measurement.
{"formula": "Na2ScMoO4", "space_group": "P2/m", "property": "relaxed structure and formation energy", "method": {"name": "r²SCAN+U (U = 2.7 eV on Mo)", "program": "our DFT code", "known_error": "On oxides and halides with a U in our tests, it missed measured formation enthalpies by 0.03 eV per atom and volumes by 1% on average. Its competing phases and elements may have used any of our builds. Put on one zero, their energies agreed within 0.13 meV per atom in nine of ten, but about one magnetic run in fifty ended in another state."}, "notes": ["A learned potential took the relaxation's first steps, and DFT finished it. No distortion of lower symmetry was looked for, except any that an order of spins or orbitals brings, so the crystal may be unstable against one.", "The hull is built from a list of measured and predicted phases of these elements, in the same method. Most of those were relaxed by a learned potential and then loosely by DFT, which in a few left the potential's cell as it was.", "The energies of the metals with a U, and of O₂, F₂ and Cl₂, each have a shift that is fitted to measured formation enthalpies.", "A label such as Na1 counts that element's sites, in the structure's order.", "The formation energy is relative to bcc Na, hcp Sc (ferromagnetic in r²SCAN, unlike the real metal; the moments lower that metal by about 40 meV per Sc atom), Mo's fitted energy and O₂'s fitted energy.", "Our list of phases has no other structure of this formula, so none was compared.", "In r²SCAN+U, our DFT code puts Mo₂O₃, of which our lists have no measured sample, 0.2 eV per Mo below a mixture of Mo and MoO₂, with the metal at its fitted energy. VASP, whose U acts on other orbitals, puts it 0.1 eV above. So the energy of a reaction in which trivalent Mo changes its valence is unsure by a few tenths of an eV per Mo, which can bear on the energy above the hull.", "Its gap is called direct or indirect in the zone of the magnetic cell, which is twice as large as the crystal's primitive cell and folds its bands.", "The gap in r²SCAN+U may be too narrow, but a U on Mo or W can also open a gap in a crystal that is really a metal.", "r²SCAN+U can choose the wrong magnetic order, or give one to a crystal that really has none."], "caution": "Some of these results are doubtful; see the notes after them.", "values": {"formation_energy_eV_per_atom": -2.588, "energy_above_hull_meV_per_atom": 0, "band_gap_eV": 3.37, "gap_is_direct": false, "least_direct_gap_eV": 3.53, "density_g_per_cm3": 4.47, "volume_Å3_per_atom": 11.66, "magnetic_order": "antiferromagnetic", "kind_of_order_is_decided_in_this_method": true, "net_moment_μB_per_formula_unit": 0.0, "dimensions_of_bonding": 3, "is_polar": false, "nearest_neighbours_Å": {"Sc–O": 2.13, "Mo–O": 2.16, "Na–O": 2.39}, "neighbours": {"Na1": "6 O (4 at 2.39 and 2 at 2.40 Å) [NaO₆ octahedron, angles 81 to 99°]", "Na2": "6 O at 2.42 Å [NaO₆ octahedron, angles 81 to 99°]", "Sc": "6 O at 2.13 Å [ScO₆ octahedron, angles 85 to 95°]", "Mo": "6 O at 2.16 Å [MoO₆ octahedron, angles 84 to 96°]", "O1": "2 Sc at 2.13 Å, 1 Mo at 2.16 Å and 3 Na (1 at 2.40 and 2 at 2.42 Å)", "O2": "1 Sc at 2.13 Å, 2 Mo at 2.16 Å and 3 Na (2 at 2.39 and 1 at 2.42 Å)"}, "shortest_distances_of_other_pairs_Å": {"Na–Na": 3.15, "Sc–Sc": 3.15, "Mo–Mo": 3.15, "Sc–Mo": 3.16, "Na–Sc": 3.26, "Na–Mo": 3.26}, "lowest_mixture_of_other_formulas": [{"formula": "NaMoO2", "space_group": "R-3m", "share_of_atoms": 0.5, "formation_energy_eV_per_atom": -1.982, "structure_is_from": "the Materials Project"}, {"formula": "NaScO2", "space_group": "R-3m", "share_of_atoms": 0.5, "formation_energy_eV_per_atom": -3.188, "structure_is_from": "the Materials Project"}], "energy_above_that_mixture_meV_per_atom": -2}, "structure": {"cell": {"a": 5.483, "b": 3.149, "c": 5.7, "beta": 108.61}, "sites": [["Na", "1a", 0, 0, 0], ["Na", "1e", 0.5, 0.5, 0], ["Sc", "1f", 0, 0.5, 0.5], ["Mo", "1g", 0.5, 0, 0.5], ["O", "2m", 0.2315, 0, 0.7073], ["O", "2n", 0.2578, 0.5, 0.2888]], "relaxed_in": "r²SCAN+U (U = 2.7 eV on Mo)", "before_relaxation": {"source": "a calculated one from the Alexandria database", "space_group": "P2/m", "cell": {"a": 5.539, "b": 3.23, "c": 5.782, "beta": 108.69}, "sites": [["Na", "1a", 0, 0, 0], ["Na", "1e", 0.5, 0.5, 0], ["Sc", "1f", 0, 0.5, 0.5], ["Mo", "1g", 0.5, 0, 0.5], ["O", "2m", 0.2286, 0, 0.706], ["O", "2n", 0.2596, 0.5, 0.292]]}}, "notes_on_the_results": {"notes": ["Through its 6 O, Na1 shares edges with 6 Na, 4 Sc and 2 Mo, and corners with 6 Mo. Through its 6 O, Na2 shares edges with 6 Na, 2 Sc and 4 Mo, and corners with 6 Sc. Through its 6 O, Sc shares edges with 6 Na, 2 Sc and 4 Mo, and corners with 6 Na. Through its 6 O, Mo shares edges with 6 Na, 4 Sc and 2 Mo, and corners with 6 Na.", "Occupations of the d shells' natural orbitals, out of 1 for each spin, with U = 2.7 eV on Mo: Mo, majority 0.98 × 3, 0.30 × 2 and minority 0.26 × 2, 0.12, 0.11 × 2.", "A U works against bonds between atoms of Mo or W, and favours moments in their place. In our tests the U stretched the Mo–Mo pairs of four halides 0.6 to 0.7 Å beyond their measured lengths, which r²SCAN alone missed by 0.2 to 0.3. It stretched two other crystals' by 0.2, and left several as they were. In this crystal, atoms of Mo or W have moments, and their polyhedra share edges or faces. Not all such neighbours really bond. But if these do, their moments, their couplings and the gap may be false, and a form with shorter bonds may be more stable. An oxide may also seem much more stable than it is: of 36 with such moments, the U lowered the energy above the hull in 28, and by over 100 meV per atom in 11."]}, "run_times": {"relaxation_and_ground_state": ["The learned potential PET-MAD, first guess at the structure, which DFT may not use (8 atoms): 11 s on 4 vCPUs (AMD EPYC).", "Our DFT code, r²SCAN+U single point, 16 runs: from 9 s (8 atoms, 96 k-points, light settings) to 27 s (8 atoms, 384 k-points, spin-polarised) on 4 vCPUs (Intel Xeon), summing to 4.1 min.", "Our DFT code, r²SCAN+U single point, 5 runs (spin-polarised): from 11 s (32 atoms, 30 k-points, light settings) to 17 s (32 atoms, 35 k-points, light settings) on 16 vCPUs (Intel Xeon), summing to 70 s.", "Our DFT code, r²SCAN+U relaxation, 3 runs (spin-polarised): from 6 s (8 atoms, 96 k-points, 2 steps) to 11 s (16 atoms, 48 k-points, 5 steps) on 16 vCPUs (Intel Xeon), summing to 26 s.", "Our DFT code, r²SCAN+U single point with band energies, 3 runs (16 atoms, 192 k-points, spin-polarised): from 18 s (bands at 9 k-points) to 23 s (bands at 130 k-points) on 16 vCPUs (Intel Xeon), summing to 60 s.", "Together these used 59 vCPU-minutes."]}}